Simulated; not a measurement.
{"series": "Responses to fields and strains: HfO2 with n Y on cation sites and n Ta on cation sites, in a cell of 32 formula units, stress-free", "what_changes": "the number n", "about": "These values are gathered from the members' own records, and the series may have further members that aren't given here. A pair of members is compared in the methods that have both. The methods disagree on it if two put it in opposite orders, each by more than any stated margin, and it's otherwise too close to tell if one is within that margin. Signs are counted likewise. A percentage is null where the mean size is within the margin. Agreement between methods doesn't show that they're right.", "quantities": [{"quantity": "the polar phase's mean static permittivity", "methods_and_checks": ["DFT, for one domain at 0 K, from structures that the learned potential PET-MAD proposed. Each functional has its own relaxations. Against measurements, the static permittivity of stress-free cells in r²SCAN+rVV10 had errors of −31 to +145% (8 values) in HfO2 and its alloys and −11 to +27% (6 values) in ZrO2 and its alloys."], "members": [{"member": "n = 0 (Hf32O64)", "r²SCAN+rVV10": 20.9, "r²SCAN": 21.6, "PBEsol": 22.3, "LDA": 21.1, "HSE06": 20.8}, {"member": "n = 1 (Hf30YTaO64)", "r²SCAN+rVV10": 21.3, "r²SCAN": 22.0, "PBEsol": 22.6, "LDA": 21.4, "HSE06": 21.2}, {"member": "n = 2 (Hf28Y2Ta2O64)", "r²SCAN+rVV10": 21.6, "r²SCAN": 22.4, "PBEsol": 23.0, "LDA": 21.7, "HSE06": 21.5}, {"member": "n = 4 (Hf24Y4Ta4O64)", "r²SCAN+rVV10": 22.5, "r²SCAN": 23.4, "PBEsol": 23.8, "LDA": 22.4, "HSE06": 22.6}], "agreement": {"margin": 0.2, "all methods": {"on_each_member's_sign": {"agree": 4, "disagree": 0}, "on_each_pair's_order": {"agree": 6, "disagree": 0}}, "r²SCAN against r²SCAN+rVV10": {"on_each_member's_sign": {"agree": 4, "disagree": 0}, "on_each_pair's_order": {"agree": 6, "disagree": 0}, "mean_difference": 0.775, "mean_absolute_difference_as_percent_of_the_mean_size": 3.6, "mean_absolute_difference_in_changes_between_members_as_percent_of_their_mean_size": 13.7}, "PBEsol against r²SCAN+rVV10": {"on_each_member's_sign": {"agree": 4, "disagree": 0}, "on_each_pair's_order": {"agree": 6, "disagree": 0}, "mean_difference": 1.35, "mean_absolute_difference_as_percent_of_the_mean_size": 6.3, "mean_absolute_difference_in_changes_between_members_as_percent_of_their_mean_size": 7.8}, "LDA against r²SCAN+rVV10": {"on_each_member's_sign": {"agree": 4, "disagree": 0}, "on_each_pair's_order": {"agree": 6, "disagree": 0}, "mean_difference": 0.075, "mean_absolute_difference_as_percent_of_the_mean_size": 0.6, "mean_absolute_difference_in_changes_between_members_as_percent_of_their_mean_size": 17.6}, "HSE06 against r²SCAN+rVV10": {"on_each_member's_sign": {"agree": 4, "disagree": 0}, "on_each_pair's_order": {"agree": 6, "disagree": 0}, "mean_difference": -0.05, "mean_absolute_difference_as_percent_of_the_mean_size": 0.5, "mean_absolute_difference_in_changes_between_members_as_percent_of_their_mean_size": 11.8}}}, {"quantity": "the polar phase's e33, in C/m²", "methods_and_checks": ["DFT, for one domain at 0 K, from structures that the learned potential PET-MAD proposed. Each functional has its own relaxations. Signs are for an axis along the polarisation, as counted from the fluorite structure. This quantity wasn't checked against measurements in HfO2 or ZrO2."], "members": [{"member": "n = 0 (Hf32O64)", "r²SCAN+rVV10": -1.4, "r²SCAN": -1.27, "PBEsol": -1.34, "LDA": -1.47, "HSE06": -1.3}, {"member": "n = 1 (Hf30YTaO64)", "r²SCAN+rVV10": -1.42, "r²SCAN": -1.31, "PBEsol": -1.35, "LDA": -1.49, "HSE06": -1.32}, {"member": "n = 2 (Hf28Y2Ta2O64)", "r²SCAN+rVV10": -1.43, "r²SCAN": -1.31, "PBEsol": -1.36, "LDA": -1.5, "HSE06": -1.31}, {"member": "n = 4 (Hf24Y4Ta4O64)", "r²SCAN+rVV10": -1.56, "r²SCAN": -1.46, "PBEsol": -1.45, "LDA": -1.59, "HSE06": -1.46}], "agreement": {"margin": 0.015, "all methods": {"on_each_member's_sign": {"agree": 4, "disagree": 0}, "on_each_pair's_order": {"agree": 3, "disagree": 0, "too_close_to_tell": 3}}, "r²SCAN against r²SCAN+rVV10": {"on_each_member's_sign": {"agree": 4, "disagree": 0}, "on_each_pair's_order": {"agree": 5, "disagree": 0, "too_close_to_tell": 1}, "mean_difference": 0.115, "mean_absolute_difference_as_percent_of_the_mean_size": 7.9, "mean_absolute_difference_in_changes_between_members_as_percent_of_their_mean_size": 20.4}, "PBEsol against r²SCAN+rVV10": {"on_each_member's_sign": {"agree": 4, "disagree": 0}, "on_each_pair's_order": {"agree": 4, "disagree": 0, "too_close_to_tell": 2}, "mean_difference": 0.0775, "mean_absolute_difference_as_percent_of_the_mean_size": 5.3, "mean_absolute_difference_in_changes_between_members_as_percent_of_their_mean_size": 30.6}, "LDA against r²SCAN+rVV10": {"on_each_member's_sign": {"agree": 4, "disagree": 0}, "on_each_pair's_order": {"agree": 5, "disagree": 0, "too_close_to_tell": 1}, "mean_difference": -0.06, "mean_absolute_difference_as_percent_of_the_mean_size": 4.1, "mean_absolute_difference_in_changes_between_members_as_percent_of_their_mean_size": 24.5}, "HSE06 against r²SCAN+rVV10": {"on_each_member's_sign": {"agree": 4, "disagree": 0}, "on_each_pair's_order": {"agree": 4, "disagree": 0, "too_close_to_tell": 2}, "mean_difference": 0.105, "mean_absolute_difference_as_percent_of_the_mean_size": 7.2, "mean_absolute_difference_in_changes_between_members_as_percent_of_their_mean_size": 12.2}}}, {"quantity": "the polar phase's d33 with its plane clamped, in pm/V", "methods_and_checks": ["DFT, for one domain at 0 K, from structures that the learned potential PET-MAD proposed. Each functional has its own relaxations. Signs are for an axis along the polarisation, as counted from the fluorite structure. This quantity wasn't checked against measurements in HfO2 or ZrO2."], "members": [{"member": "n = 0 (Hf32O64)", "r²SCAN+rVV10": -3.42, "r²SCAN": -3.1, "PBEsol": -3.42, "LDA": -3.64, "HSE06": -3.11}, {"member": "n = 1 (Hf30YTaO64)", "r²SCAN+rVV10": -3.56, "r²SCAN": -3.24, "PBEsol": -3.53, "LDA": -3.75, "HSE06": -3.24}, {"member": "n = 2 (Hf28Y2Ta2O64)", "r²SCAN+rVV10": -3.65, "r²SCAN": -3.32, "PBEsol": -3.6, "LDA": -3.84, "HSE06": -3.27}, {"member": "n = 4 (Hf24Y4Ta4O64)", "r²SCAN+rVV10": -4.11, "r²SCAN": -3.85, "PBEsol": -3.97, "LDA": -4.22, "HSE06": -3.79}], "agreement": {"margin": 0.05, "all methods": {"on_each_member's_sign": {"agree": 4, "disagree": 0}, "on_each_pair's_order": {"agree": 5, "disagree": 0, "too_close_to_tell": 1}}, "r²SCAN against r²SCAN+rVV10": {"on_each_member's_sign": {"agree": 4, "disagree": 0}, "on_each_pair's_order": {"agree": 6, "disagree": 0}, "mean_difference": 0.307, "mean_absolute_difference_as_percent_of_the_mean_size": 8.3, "mean_absolute_difference_in_changes_between_members_as_percent_of_their_mean_size": 9.7}, "PBEsol against r²SCAN+rVV10": {"on_each_member's_sign": {"agree": 4, "disagree": 0}, "on_each_pair's_order": {"agree": 6, "disagree": 0}, "mean_difference": 0.055, "mean_absolute_difference_as_percent_of_the_mean_size": 1.5, "mean_absolute_difference_in_changes_between_members_as_percent_of_their_mean_size": 20.4}, "LDA against r²SCAN+rVV10": {"on_each_member's_sign": {"agree": 4, "disagree": 0}, "on_each_pair's_order": {"agree": 6, "disagree": 0}, "mean_difference": -0.177, "mean_absolute_difference_as_percent_of_the_mean_size": 4.8, "mean_absolute_difference_in_changes_between_members_as_percent_of_their_mean_size": 15.3}, "HSE06 against r²SCAN+rVV10": {"on_each_member's_sign": {"agree": 4, "disagree": 0}, "on_each_pair's_order": {"agree": 5, "disagree": 0, "too_close_to_tell": 1}, "mean_difference": 0.333, "mean_absolute_difference_as_percent_of_the_mean_size": 9.0, "mean_absolute_difference_in_changes_between_members_as_percent_of_their_mean_size": 9.7}}}, {"quantity": "the tetragonal phase's mean static permittivity", "methods_and_checks": ["DFT, for one domain at 0 K, from structures that the learned potential PET-MAD proposed. Each functional has its own relaxations. Against measurements, the static permittivity of stress-free cells in r²SCAN+rVV10 had errors of −31 to +145% (8 values) in HfO2 and its alloys and −11 to +27% (6 values) in ZrO2 and its alloys."], "members": [{"member": "n = 0 (Hf32O64)", "r²SCAN+rVV10": 79.6, "r²SCAN": 122.1, "PBEsol": 85.4, "LDA": 56.2, "HSE06": 81.3}, {"member": "n = 1 (Hf30YTaO64)", "note": "In r²SCAN and HSE06 the tetragonal cell has distorted with the cell's own period, and only 63 to 70% of the Hf and Zr that could have eight bonds keep them. That can halve its permittivity. The other methods are in a less distorted form. In r²SCAN+rVV10 the tetragonal cell would deform if it were wholly free, so its permittivity is only that of a held cell. The other methods weren't tested for that.", "PBEsol": 88.6, "LDA": 61.0, "HSE06": 58.5}, {"member": "n = 2 (Hf28Y2Ta2O64)", "note": "In r²SCAN+rVV10, r²SCAN, PBEsol and HSE06 the tetragonal cell has distorted with the cell's own period, and only 54 to 64% of the Hf and Zr that could have eight bonds keep them. That can halve its permittivity. The other methods are in a less distorted form. The tetragonal phase's atoms moved further after its cell was relaxed, which leaves a stress of 0.5 GPa in LDA.", "r²SCAN+rVV10": 41.9, "r²SCAN": 54.8, "PBEsol": 45.1, "LDA": 84.2, "HSE06": 41.8}, {"member": "n = 4 (Hf24Y4Ta4O64)", "note": "In every method the tetragonal cell has distorted with the cell's own period, and only 79% of the Hf and Zr that could have eight bonds keep them. That can halve its permittivity.", "r²SCAN+rVV10": 41.4, "r²SCAN": 66.6, "PBEsol": 42.4, "LDA": 34.6, "HSE06": 47.4}]}, {"quantity": "the monoclinic phase's mean static permittivity", "methods_and_checks": ["DFT, for one domain at 0 K, from structures that the learned potential PET-MAD proposed. Each functional has its own relaxations. Against measurements, the static permittivity of stress-free cells in r²SCAN+rVV10 had errors of −31 to +145% (8 values) in HfO2 and its alloys and −11 to +27% (6 values) in ZrO2 and its alloys."], "members": [{"member": "n = 0 (Hf32O64)", "r²SCAN+rVV10": 17.3, "r²SCAN": 17.6, "PBEsol": 18.2, "LDA": 17.5, "HSE06": 17.0}, {"member": "n = 1 (Hf30YTaO64)", "r²SCAN+rVV10": 17.6, "r²SCAN": 17.9, "PBEsol": 18.5, "LDA": 17.7, "HSE06": 17.2}, {"member": "n = 2 (Hf28Y2Ta2O64)", "r²SCAN+rVV10": 17.9, "r²SCAN": 18.3, "PBEsol": 18.8, "LDA": 18.0, "HSE06": 17.6}, {"member": "n = 4 (Hf24Y4Ta4O64)", "r²SCAN+rVV10": 18.4, "r²SCAN": 18.8, "PBEsol": 19.3, "LDA": 18.4, "HSE06": 18.1}], "agreement": {"margin": 0.2, "all methods": {"on_each_member's_sign": {"agree": 4, "disagree": 0}, "on_each_pair's_order": {"agree": 5, "disagree": 0, "too_close_to_tell": 1}}, "r²SCAN against r²SCAN+rVV10": {"on_each_member's_sign": {"agree": 4, "disagree": 0}, "on_each_pair's_order": {"agree": 6, "disagree": 0}, "mean_difference": 0.35, "mean_absolute_difference_as_percent_of_the_mean_size": 2.0, "mean_absolute_difference_in_changes_between_members_as_percent_of_their_mean_size": 11.1}, "PBEsol against r²SCAN+rVV10": {"on_each_member's_sign": {"agree": 4, "disagree": 0}, "on_each_pair's_order": {"agree": 6, "disagree": 0}, "mean_difference": 0.9, "mean_absolute_difference_as_percent_of_the_mean_size": 5.1, "mean_absolute_difference_in_changes_between_members_as_percent_of_their_mean_size": 0.0}, "LDA against r²SCAN+rVV10": {"on_each_member's_sign": {"agree": 4, "disagree": 0}, "on_each_pair's_order": {"agree": 5, "disagree": 0, "too_close_to_tell": 1}, "mean_difference": 0.1, "mean_absolute_difference_as_percent_of_the_mean_size": 0.6, "mean_absolute_difference_in_changes_between_members_as_percent_of_their_mean_size": 16.7}, "HSE06 against r²SCAN+rVV10": {"on_each_member's_sign": {"agree": 4, "disagree": 0}, "on_each_pair's_order": {"agree": 5, "disagree": 0, "too_close_to_tell": 1}, "mean_difference": -0.325, "mean_absolute_difference_as_percent_of_the_mean_size": 1.8, "mean_absolute_difference_in_changes_between_members_as_percent_of_their_mean_size": 8.3}}}]}